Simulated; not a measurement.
{"material": "Ba₀.₅Sr₀.₅Sn₀.₅Ti₀.₅O₃/KTaO₃ on KTaO₃(001)", "family": "junctions of perovskite oxides", "design": {"substrate": "KTaO3", "face": "001", "first": "Ba0.5Sr0.5Sn0.5Ti0.5O3", "second": "KTaO3"}, "junction": "Ba₀.₅Sr₀.₅Sn₀.₅Ti₀.₅O₃/KTaO₃ on KTaO₃(001)", "structure": "perovskite", "substrate": "KTaO₃", "face": "(001)", "method": {"program": "dft", "version": "0.2.0 for most permittivities and relaxations of superlattices", "settings": "PAW at 520 eV. Each layer is relaxed in r²SCAN as a strained bulk crystal. Its band edges are those of a dielectric-dependent hybrid, which is PBE0 with its share of exact exchange set once to the inverse of the layer's electronic permittivity in r²SCAN. r²SCAN adds the shifts from a finer k-mesh and from spin–orbit coupling. The potentials at the atoms of an r²SCAN superlattice line up the two layers, whose middles are held while the interfaces relax, and the barriers are the mean of its two interfaces'."}, "check_against_measurements": {"summary": "The barrier for holes was compared with five measured junctions (Schafranek et al., 2011; Treske et al., 2015; Baniecki et al., 2017; Kim et al., 2019; Hoffmann et al., 2026), which are too few for a verdict. Two of the five are photoemission values that their authors think 0.3 and 0.4 eV too small, and two more junctions were left out since laboratories disagree. Its mean error was 0.58 eV in a value, more than the measured values' mean size of 0.34 eV, and 0.43 eV in a change between two junctions, which beats predicting no change (0.73 eV) only through one of the five. Two barriers calculated as 1.1 eV were measured as 0.16 and 0.30 eV, and one calculated as −0.54 eV as 0.15 eV. HSE06, which hadn't been chosen beforehand, did better on the same five, with 0.37 eV in a value and 0.16 eV in a change. The barrier for electrons did worse than predicting no change, with a mean error of 1.2 eV on six junctions, whose values were derived from valence offsets and gaps, or from tunnelling fits that their authors call underestimates (Kim et al., 2017 and 2019; Cho et al., 2021). Alloys and the gaps are unchecked.", "properties": {"barrier for holes": {"bar": "missed, with too few cases, an error in a change of 0.43 eV, against a bar of 0.35 and 0.73 for predicting no change, and an error in a value of 0.58 eV, against a bar of 0.17", "least_change_taken_as_resolved": "0.75 eV"}}, "failed": {"barrier for electrons": "an error in a change of 0.83 eV, against a bar of 0.13 and 0.27 for predicting no change"}}, "warnings": "An alloy is one small ordered cell, the interfaces are undoped, and the atoms don't vibrate. Whether a layer could be grown, or would relax its strain, separate or take another structure, is untested. Each bulk layer keeps a centre of inversion, so a ferroelectric is calculated unpolarised. The superlattice's free planes can polarise. In five junctions with a titanate, barring their moves in the plane changed the r²SCAN line-up by up to 0.05 eV. Relaxed in the DFT code's r²SCAN, eleven alloys' lattice constants lay from 0.1% below to 0.8% above the interpolated ones, so an alloy's strains can be out by that much. Two B cations in equal amounts are in rock-salt order, whose gap may be far from a random alloy's. The layers share an AO plane at one interface and a BO₂ plane at the other, and the barriers are the mean of the two. Those planes leave no charge even where the cations' valences differ, so any electron gas is left out.", "definitions": "The barrier for electrons is the second layer's conduction edge less the first's, and that for holes is the first's valence edge less the second's. Of the four methods, the last is the result, and the only one that the check against measurements speaks of. The substrate only sets the lattice in the plane. Strain is positive under tension, against a lattice that in an alloy is interpolated linearly between calculated ones.", "barriers_from_the_first_layer_into_the_second_eV": {"r²SCAN": {"electrons": -0.972, "holes": 0.109}, "HSE06": {"electrons": -1.225, "holes": 0.04}, "dielectric-dependent hybrid": {"electrons": -1.229, "holes": -0.013}, "that hybrid with spin–orbit coupling": {"electrons": -1.375, "holes": -0.012}}, "calculated_alignment": "between straddling and staggered, as one barrier is under 0.1 eV", "layers": [{"material": "Ba₀.₅Sr₀.₅Sn₀.₅Ti₀.₅O₃", "is_an_ordered_model_of_an_alloy": true, "strains_along_the_cell_vectors_in_the_plane_percent": [-0.72, -0.72], "principal_strains_in_the_plane_percent": [-0.72, -0.72], "strain_along_the_growth_percent": 0.58, "mean_bonds_A": {"Sn–O": 2.049, "Ti–O": 1.959}, "mean_B_O_B_angles_degrees": {"in the plane": 178.2, "across the plane": 180.0}, "electronic_permittivity_r2scan": 4.67, "share_of_exact_exchange": 0.214, "orbitals_of_the_edges_r2scan": {"valence": {"O 2p": 1.0}, "conduction": {"O 2p": 0.108, "Ti 3d": 0.846, "Ba 5s": 0.006, "Ba 6s": 0.04}}, "gap_eV": {"r²SCAN": 3.489, "HSE06": 4.764, "dielectric-dependent hybrid": 5.164, "that hybrid with spin–orbit coupling": 5.162}, "structure_before_relaxing_A": {"symbols": ["O", "O", "O", "O", "O", "O", "O", "O", "O", "O", "O", "O", "Sn", "Ti", "Ti", "Sn", "Ba", "Sr", "Ba", "Sr"], "cell": [[5.643, 0.0, 0.0], [0.0, 5.643, 0.0], [0.0, 0.0, 8.073994]], "positions": [[1.269675, 1.551825, -0.201835], [4.091175, 1.269675, 0.201835], [1.551825, 4.373325, -0.201835], [4.373325, 4.091175, 0.201835], [0.282171, 0.0, 2.018499], [2.539329, 2.8215, 2.018499], [1.269675, 1.551825, 4.238832], [4.091175, 1.269675, 3.835163], [1.551825, 4.373325, 4.238832], [4.373325, 4.091175, 3.835163], [-0.282171, 0.0, 6.055496], [3.103671, 2.8215, 6.055496], [0.0, 0.0, 0.0], [2.8215, 2.8215, 0.0], [0.0, 0.0, 4.036997], [2.8215, 2.8215, 4.036997], [2.8215, 0.0, 2.018499], [0.0, 2.8215, 2.018499], [2.8215, 0.0, 6.055496], [0.0, 2.8215, 6.055496]]}, "structure_after_relaxing_A": {"symbols": ["O", "O", "O", "O", "O", "O", "O", "O", "O", "O", "O", "O", "Sn", "Ti", "Ti", "Sn", "Ba", "Sr", "Ba", "Sr"], "cell": [[5.643, 0.0, 0.0], [0.0, 5.643, 0.0], [-1.3e-05, -1e-06, 8.085692]], "positions": [[1.421171, 1.465046, 8.085425], [4.222555, 1.465754, -0.000179], [1.420432, 4.177245, 8.085871], [4.221816, 4.177953, 0.000267], [3.9e-05, 0.000372, 2.065455], [2.821438, 2.821239, 1.97739], [1.355812, 1.400975, 4.043122], [4.286614, 1.400397, 4.043041], [1.356373, 4.242602, 4.04265], [4.287175, 4.242024, 4.042569], [5.642948, -0.000373, 6.020237], [2.821549, 2.82176, 6.108301], [0.0, 0.0, -0.0], [2.8215, 2.8215, -0.0], [-6e-06, -1e-06, 4.042846], [2.821494, 2.821499, 4.042846], [2.821492, -1.6e-05, 2.021422], [-3.7e-05, 2.821459, 2.021426], [2.821496, 1.5e-05, 6.064269], [2.4e-05, 2.82154, 6.064266]]}}, {"material": "KTaO₃", "is_an_ordered_model_of_an_alloy": false, "strains_along_the_cell_vectors_in_the_plane_percent": [0.0, 0.0], "principal_strains_in_the_plane_percent": [0.0, 0.0], "strain_along_the_growth_percent": -0.0, "mean_bonds_A": {"Ta–O": 1.995}, "mean_B_O_B_angles_degrees": {"in the plane": 180.0, "across the plane": 180.0}, "electronic_permittivity_r2scan": 4.91, "share_of_exact_exchange": 0.204, "orbitals_of_the_edges_r2scan": {"valence": {"O 2p": 1.0}, "conduction": {"Ta 5d": 1.0}}, "gap_eV": {"r²SCAN": 2.626, "HSE06": 3.579, "dielectric-dependent hybrid": 3.922, "that hybrid with spin–orbit coupling": 3.775}, "structure_before_relaxing_A": {"symbols": ["O", "O", "O", "O", "O", "O", "O", "O", "O", "O", "O", "O", "Ta", "Ta", "Ta", "Ta", "K", "K", "K", "K"], "cell": [[5.643, 0.0, 0.0], [0.0, 5.643, 0.0], [0.0, 0.0, 7.98]], "positions": [[1.269675, 1.551825, -0.19951], [4.091175, 1.269675, 0.19951], [1.551825, 4.373325, -0.19951], [4.373325, 4.091175, 0.19951], [0.282136, 0.0, 1.995], [2.539364, 2.8215, 1.995], [1.269675, 1.551825, 4.18951], [4.091175, 1.269675, 3.79049], [1.551825, 4.373325, 4.18951], [4.373325, 4.091175, 3.79049], [-0.282136, 0.0, 5.985], [3.103636, 2.8215, 5.985], [0.0, 0.0, 0.0], [2.8215, 2.8215, 0.0], [0.0, 0.0, 3.99], [2.8215, 2.8215, 3.99], [2.8215, 0.0, 1.995], [0.0, 2.8215, 1.995], [2.8215, 0.0, 5.985], [0.0, 2.8215, 5.985]]}, "structure_after_relaxing_A": {"symbols": ["O", "O", "O", "O", "O", "O", "O", "O", "O", "O", "O", "O", "Ta", "Ta", "Ta", "Ta", "K", "K", "K", "K"], "cell": [[5.643, 0.0, 0.0], [0.0, 5.643, 0.0], [0.0, 0.0, 7.979833]], "positions": [[1.410542, 1.410984, 7.979311], [4.232042, 1.410516, 0.000522], [1.410958, 4.232484, 7.979311], [4.232458, 4.232016, 0.000522], [0.000791, -5.2e-05, 1.994958], [2.820709, 2.821448, 1.994958], [1.410542, 1.410984, 3.990439], [4.232042, 1.410516, 3.989395], [1.410958, 4.232484, 3.990439], [4.232458, 4.232016, 3.989395], [5.642209, 5.2e-05, 5.984875], [2.822291, 2.821552, 5.984875], [0.0, -0.0, 0.0], [2.8215, 2.8215, 0.0], [0.0, -0.0, 3.989917], [2.8215, 2.8215, 3.989917], [2.821659, -0.000217, 1.994958], [-0.000159, 2.821283, 1.994958], [2.821341, 0.000217, 5.984875], [0.000159, 2.821717, 5.984875]]}}], "superlattice": {"thicknesses_A": {"Ba₀.₅Sr₀.₅Sn₀.₅Ti₀.₅O₃": 22.2, "KTaO₃": 25.9}, "atoms_held": [1, 3, 6, 8, 11, 14, 17, 20, 23, 26, 29, 31, 34, 36, 39, 42, 45, 48, 51, 53, 56, 59, 63, 66, 70, 73, 76, 79, 82, 85, 89, 92, 95, 98, 102, 105, 108, 111, 115, 118], "structure_before_relaxing_A": {"symbols": ["O", "O", "O", "O", "O", "O", "O", "O", "O", "O", "O", "O", "O", "O", "O", "O", "O", "O", "O", "O", "O", "O", "O", "O", "O", "O", "O", "O", "O", "O", "O", "O", "O", "Sn", "Sn", "Sn", "Ti", "Ti", "Ti", "Ti", "Ti", "Sn", "Sn", "Sn", "Ba", "Ba", "Ba", "Sr", "Sr", "Sr", "Ba", "Ba", "Sr", "Sr", "Sr", "O", "O", "O", "O", "O", "O", "O", "O", "O", "O", "O", "O", "O", "O", "O", "O", "O", "O", "O", "O", "O", "O", "O", "O", "O", "O", "O", "O", "O", "O", "O", "O", "O", "O", "O", "O", "O", "O", "O", "Ta", "Ta", "Ta", "Ta", "Ta", "Ta", "Ta", "Ta", "Ta", "Ta", "Ta", "Ta", "Ta", "K", "K", "K", "K", "K", "K", "K", "K", "K", "K", "K", "K", "K"], "cell": [[5.643, 0.0, 0.0], [0.0, 5.643, 0.0], [-3.6e-05, -3e-06, 48.17011]], "positions": [[1.421148, 1.465044, 48.169843], [1.421171, 1.465046, 8.085425], [1.421158, 1.465045, 16.171117], [4.222542, 1.465753, 8.085513], [4.222529, 1.465752, 16.171205], [1.420445, 4.177246, 0.000179], [1.420432, 4.177245, 8.085871], [1.420419, 4.177244, 16.171563], [4.221803, 4.177952, 8.085959], [4.22179, 4.177951, 16.171651], [3.9e-05, 0.000372, 2.065455], [2.6e-05, 0.000371, 10.151147], [1.3e-05, 0.00037, 18.236839], [2.821438, 2.821239, 1.97739], [2.821425, 2.821238, 10.063082], [2.821412, 2.821237, 18.148774], [1.355812, 1.400975, 4.043122], [1.355799, 1.400974, 12.128814], [1.355786, 1.400973, 20.214506], [4.286614, 1.400397, 4.043041], [4.286601, 1.400396, 12.128733], [4.286588, 1.400395, 20.214425], [1.356373, 4.242602, 4.04265], [1.35636, 4.242601, 12.128342], [1.356347, 4.2426, 20.214034], [4.287175, 4.242024, 4.042569], [4.287162, 4.242023, 12.128261], [4.287149, 4.242022, 20.213953], [5.642948, 5.642627, 6.020237], [5.642935, 5.642626, 14.105929], [2.821549, 2.82176, 6.108301], [2.821536, 2.821759, 14.193993], [2.821523, 2.821758, 22.279685], [-0.0, 0.0, 0.0], [5.642987, -1e-06, 8.085692], [5.642974, 5.642998, 16.171384], [2.821487, 2.821499, 8.085692], [2.821474, 2.821498, 16.171384], [5.642994, 5.642999, 4.042846], [5.642981, 5.642998, 12.128538], [5.642968, 5.642997, 20.21423], [2.821494, 2.821499, 4.042846], [2.821481, 2.821498, 12.128538], [2.821468, 2.821497, 20.21423], [2.821492, 5.642984, 2.021422], [2.821479, 5.642983, 10.107114], [2.821466, 5.642982, 18.192806], [5.642963, 2.821459, 2.021426], [5.64295, 2.821458, 10.107118], [5.642937, 2.821457, 18.19281], [2.821496, 1.5e-05, 6.064269], [2.821483, 1.4e-05, 14.149961], [2.4e-05, 2.82154, 6.064266], [1.1e-05, 2.821539, 14.149958], [-2e-06, 2.821538, 22.23565], [1.410506, 1.410981, 24.230089], [1.410506, 1.410981, 32.209922], [1.410506, 1.410981, 40.189755], [4.232006, 1.410513, 24.231133], [4.232006, 1.410513, 32.210966], [4.232006, 1.410513, 40.190799], [4.232042, 1.410516, 0.000522], [1.410922, 4.232481, 24.230089], [1.410922, 4.232481, 32.209922], [1.410922, 4.232481, 40.189755], [4.232422, 4.232013, 24.231133], [4.232422, 4.232013, 32.210966], [4.232422, 4.232013, 40.190799], [4.232458, 4.232016, 0.000522], [0.000755, 5.642945, 26.225569], [0.000755, 5.642945, 34.205402], [0.000755, 5.642945, 42.185235], [2.820673, 2.821445, 26.225569], [2.820673, 2.821445, 34.205402], [2.820673, 2.821445, 42.185235], [1.410506, 1.410981, 28.22105], [1.410506, 1.410981, 36.200883], [1.410506, 1.410981, 44.180716], [4.232006, 1.410513, 28.220006], [4.232006, 1.410513, 36.199839], [4.232006, 1.410513, 44.179672], [1.410922, 4.232481, 28.22105], [1.410922, 4.232481, 36.200883], [1.410922, 4.232481, 44.180716], [4.232422, 4.232013, 28.220006], [4.232422, 4.232013, 36.199839], [4.232422, 4.232013, 44.179672], [5.642173, 4.9e-05, 22.235653], [5.642173, 4.9e-05, 30.215486], [5.642173, 4.9e-05, 38.195319], [5.642173, 4.9e-05, 46.175152], [2.822255, 2.821549, 30.215486], [2.822255, 2.821549, 38.195319], [2.822255, 2.821549, 46.175152], [5.642964, 5.642997, 24.230611], [5.642964, 5.642997, 32.210444], [5.642964, -3e-06, 40.190277], [2.821464, 2.821497, 24.230611], [2.821464, 2.821497, 32.210444], [2.821464, 2.821497, 40.190277], [2.8215, 2.8215, -0.0], [5.642964, 5.642997, 28.220528], [5.642964, 5.642997, 36.200361], [5.642964, -3e-06, 44.180194], [2.821464, 2.821497, 28.220528], [2.821464, 2.821497, 36.200361], [2.821464, 2.821497, 44.180194], [2.821623, 5.64278, 26.225569], [2.821623, 5.64278, 34.205402], [2.821623, 5.64278, 42.185235], [5.642805, 2.82128, 26.225569], [5.642805, 2.82128, 34.205402], [5.642805, 2.82128, 42.185235], [2.821305, 0.000214, 22.235653], [2.821305, 0.000214, 30.215486], [2.821305, 0.000214, 38.195319], [2.821305, 0.000214, 46.175152], [0.000123, 2.821714, 30.215486], [0.000123, 2.821714, 38.195319], [0.000123, 2.821714, 46.175152]]}, "structure_after_relaxing_A": {"symbols": ["O", "O", "O", "O", "O", "O", "O", "O", "O", "O", "O", "O", "O", "O", "O", "O", "O", "O", "O", "O", "O", "O", "O", "O", "O", "O", "O", "O", "O", "O", "O", "O", "O", "Sn", "Sn", "Sn", "Ti", "Ti", "Ti", "Ti", "Ti", "Sn", "Sn", "Sn", "Ba", "Ba", "Ba", "Sr", "Sr", "Sr", "Ba", "Ba", "Sr", "Sr", "Sr", "O", "O", "O", "O", "O", "O", "O", "O", "O", "O", "O", "O", "O", "O", "O", "O", "O", "O", "O", "O", "O", "O", "O", "O", "O", "O", "O", "O", "O", "O", "O", "O", "O", "O", "O", "O", "O", "O", "O", "Ta", "Ta", "Ta", "Ta", "Ta", "Ta", "Ta", "Ta", "Ta", "Ta", "Ta", "Ta", "Ta", "K", "K", "K", "K", "K", "K", "K", "K", "K", "K", "K", "K", "K"], "cell": [[5.643, 0.0, 0.0], [0.0, 5.643, 0.0], [-3.6e-05, -3e-06, 48.17011]], "positions": [[1.426293, 1.447864, 48.255235], [1.421171, 1.465046, 8.085425], [1.420883, 1.463662, 16.173813], [4.222542, 1.465753, 8.085513], [4.222697, 1.464428, 16.173802], [1.42559, 4.194426, 0.085571], [1.420432, 4.177245, 8.085871], [1.420144, 4.178627, 16.174259], [4.221803, 4.177952, 8.085959], [4.221958, 4.179275, 16.174248], [0.000174, 0.000372, 2.085224], [2.6e-05, 0.000371, 10.151147], [-0.000268, 0.00037, 18.239326], [2.822274, 2.821239, 2.012426], [2.821425, 2.821238, 10.063082], [2.821355, 2.821237, 18.148676], [1.355304, 1.403954, 4.061555], [1.355799, 1.400974, 12.128814], [1.337141, 1.413652, 20.2096], [4.287337, 1.403395, 4.061166], [4.286601, 1.400396, 12.128733], [4.304857, 1.413098, 20.209744], [1.355865, 4.239623, 4.061083], [1.35636, 4.242601, 12.128342], [1.337702, 4.229921, 20.209128], [4.287898, 4.239026, 4.060694], [4.287162, 4.242023, 12.128261], [4.305418, 4.229319, 20.209272], [5.643037, 5.642627, 6.028054], [5.642935, 5.642626, 14.105929], [2.821975, 2.82176, 6.121251], [2.821536, 2.821759, 14.193993], [2.821205, 2.821758, 22.277237], [-0.00015, 0.0, -0.00881], [5.642987, 5.642999, 8.085692], [5.642863, 5.642998, 16.168824], [2.821487, 2.821499, 8.085692], [2.8214, 2.821498, 16.176532], [5.642847, 5.642999, 4.047169], [5.642981, 5.642998, 12.128538], [5.642776, 5.642997, 20.186359], [2.82141, 2.821499, 4.069354], [2.821481, 2.821498, 12.128538], [2.821272, 2.821497, 20.216375], [2.821873, 5.642984, 2.065179], [2.821479, 5.642983, 10.107114], [2.821381, 5.642982, 18.218272], [5.642463, 2.821459, 2.076465], [5.64295, 2.821458, 10.107118], [5.642902, 2.821457, 18.194153], [2.821328, 1.5e-05, 6.07678], [2.821483, 1.4e-05, 14.149961], [-0.000161, 2.82154, 6.080822], [1.1e-05, 2.821539, 14.149958], [-0.000354, 2.821538, 22.100148], [1.392255, 1.4297, 24.201273], [1.410506, 1.410981, 32.209922], [1.411858, 1.412218, 40.184564], [4.249597, 1.429158, 24.201267], [4.232006, 1.410513, 32.210966], [4.230868, 1.411776, 40.184903], [4.218208, 1.448546, 0.085635], [1.392671, 4.213762, 24.201273], [1.410922, 4.232481, 32.209922], [1.412274, 4.231244, 40.184564], [4.250013, 4.213368, 24.201267], [4.232422, 4.232013, 32.210966], [4.231284, 4.23075, 40.184903], [4.218624, 4.193986, 0.085635], [-0.000318, 5.642945, 26.223447], [0.000755, 5.642945, 34.205402], [0.000141, 5.642945, 42.172125], [2.821077, 2.821445, 26.218145], [2.820673, 2.821445, 34.205402], [2.8219, 2.821445, 42.173638], [1.412235, 1.412093, 28.21612], [1.410506, 1.410981, 36.200883], [1.415495, 1.414864, 44.162979], [4.229807, 1.411591, 28.215868], [4.232006, 1.410513, 36.199839], [4.228155, 1.41446, 44.16312], [1.412651, 4.231369, 28.21612], [1.410922, 4.232481, 36.200883], [1.415911, 4.228598, 44.162979], [4.230223, 4.230935, 28.215868], [4.232422, 4.232013, 36.199839], [4.228571, 4.228066, 44.16312], [5.642879, 4.9e-05, 22.25551], [5.642477, 4.9e-05, 30.213646], [5.642173, 4.9e-05, 38.195319], [5.643577, 4.9e-05, 46.121795], [2.821737, 2.821549, 30.213131], [2.822255, 2.821549, 38.195319], [2.821996, 2.821549, 46.173149], [5.642681, 5.642997, 24.187562], [5.642964, 5.642997, 32.210444], [5.643023, 5.642997, 40.19473], [2.821157, 2.821497, 24.235314], [2.821464, 2.821497, 32.210444], [2.821697, 2.821497, 40.174877], [2.821427, 2.8215, -0.045987], [5.642702, 5.642997, 28.205191], [5.642964, 5.642997, 36.200361], [5.642214, 5.642997, 44.18658], [2.82126, 2.821497, 28.228346], [2.821464, 2.821497, 36.200361], [2.820768, 2.821497, 44.13945], [2.821243, 5.64278, 26.221313], [2.821623, 5.64278, 34.205402], [2.821528, 5.64278, 42.17197], [5.642748, 2.82128, 26.233661], [5.642805, 2.82128, 34.205402], [5.642814, 2.82128, 42.172332], [2.821166, 0.000214, 22.156737], [2.821344, 0.000214, 30.214744], [2.821305, 0.000214, 38.195319], [2.821458, 0.000214, 46.157132], [-0.000152, 2.821714, 30.215049], [0.000123, 2.821714, 38.195319], [-0.000511, 2.821714, 46.162818]]}}, "run_times": ["r²SCAN relaxation of a strained layer in the DFT code, 4 runs (20 atoms): 20 to 96 s each on 16 vCPUs (AMD EPYC, Intel Xeon).", "r²SCAN bands and permittivity of a strained layer in the DFT code, 2 runs (20 atoms): 50 to 77 s each on 16 vCPUs (AMD EPYC).", "r²SCAN, HSE06, dielectric-dependent hybrid and spin–orbit levels of a strained layer in the DFT code, 2 runs (20 atoms): 105 to 159 s each on 16 vCPUs (AMD EPYC).", "r²SCAN relaxation of the superlattice (120 atoms): 338 s on 16 vCPUs (AMD EPYC)."]}